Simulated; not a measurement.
{"formula": "C28H29ClCuN3O4", "space_group": "P1", "property": "Bader charges", "method": {"name": "r²SCAN+rVV10, with Bader's analysis of the density", "program": "our DFT code", "known_error": "In our tests on over 100 crystals, our DFT code's and VASP's mean charges of an element differed by 0.01 e in the median, and by about 0.3 e at most, in perchlorates, where our DFT code's match a calculation with all the electrons."}, "notes": ["Sites are numbered by element in the order of the structure's list, and are given only where an element's atoms differ by 0.05 e or more.", "A Bader charge is not an oxidation state: in a salt it's usually smaller, and in an alloy it also counts how the atoms share the space.", "Our own script averages the atoms' charges, and gives any maximum of the density on a bond between two like atoms of a non-metal or metalloid to those atoms.", "The remaining notes are on the crystal's structure and ground state.", "r²SCAN+rVV10 puts Cu's and Ag's filled d levels too high, so such a compound's gap is typically 0.6 to 1.1 eV too narrow, and can close."], "caution": "The crystal's structure or ground state is in some doubt; see the notes after the results.", "values": {"mean_charges_e": {"N": -1.25, "H": 0.06, "Cu": 0.74, "C": 0.08, "O": -1.06, "Cl": 3.29}, "charges_of_unlike_sites_e": {"N1": -1.1, "N2": -1.32, "N3": -1.33, "H1": 0.07, "H2": 0.05, "H3": 0.03, "H4": 0.1, "H5": 0.03, "H6": 0.04, "H7": 0.07, "H8": 0.07, "H9": 0.06, "H10": 0.05, "H11": 0.08, "H12": 0.04, "H13": 0.08, "H14": 0.07, "H15": 0.07, "H16": 0.05, "H17": 0.1, "H18": 0.05, "H19": 0.06, "H20": 0.06, "H21": 0.04, "H22": 0.06, "H23": 0.03, "H24": 0.04, "H25": 0.06, "H26": 0.05, "H27": 0.08, "H28": 0.07, "H29": 0.08, "C1": -0.04, "C2": -0.04, "C3": 0.53, "C4": 0.34, "C5": -0.03, "C6": -0.13, "C7": 0.05, "C8": -0.11, "C9": -0.04, "C10": -0.03, "C11": -0.02, "C12": -0.05, "C13": -0.03, "C14": -0.06, "C15": -0.04, "C16": -0.06, "C17": -0.02, "C18": -0.02, "C19": -0.04, "C20": -0.06, "C21": 0.54, "C22": -0.05, "C23": 0.5, "C24": -0.03, "C25": 0.33, "C26": 0.33, "C27": 0.0, "C28": 0.49}, "mean_basin_volumes_Å3": {"N": 11.5, "H": 6.4, "Cu": 12.4, "C": 10.1, "O": 17.7, "Cl": 5.5}}, "structure": {"cell": {"a": 7.536, "b": 8.794, "c": 9.365, "alpha": 81.78, "beta": 87.11, "gamma": 77.89}, "sites": [["N", "1a", -0.0009, -0.0009, 0.0004], ["N", "1a", 0.0286, 0.8546, 0.7475], ["N", "1a", 0.8328, 0.2264, 0.7932], ["H", "1a", 0.0099, 0.4153, 0.7989], ["H", "1a", 0.1179, 0.9685, 0.4882], ["H", "1a", 0.1022, 0.9145, 0.2087], ["H", "1a", 0.129, 0.5422, 0.5688], ["H", "1a", 0.1782, 0.7939, 0.0735], ["H", "1a", 0.1099, 0.7938, 0.4132], ["H", "1a", 0.2339, 0.2432, 0.8848], ["H", "1a", 0.2555, 0.268, 0.6127], ["H", "1a", 0.3062, 0.8107, 0.4962], ["H", "1a", 0.29, 0.1005, 0.105], ["H", "1a", 0.4017, 0.5271, 0.8738], ["H", "1a", 0.4359, 0.6569, 0.129], ["H", "1a", 0.4448, 0.0549, 0.4975], ["H", "1a", 0.4985, 0.4898, 0.6192], ["H", "1a", 0.5272, 0.0886, 0.2456], ["H", "1a", 0.5489, 0.775, 0.9106], ["H", "1a", 0.5844, 0.3607, 0.075], ["H", "1a", 0.6056, 0.813, 0.6475], ["H", "1a", 0.6782, 0.51, 0.2875], ["H", "1a", 0.6778, 0.3064, 0.4625], ["H", "1a", 0.7679, 0.939, 0.4099], ["H", "1a", 0.7495, 0.9658, 0.9388], ["H", "1a", 0.8584, 0.1557, 0.5373], ["H", "1a", 0.8214, 0.1274, 0.1467], ["H", "1a", 0.8466, 0.6476, 0.4301], ["H", "1a", 0.8476, 0.8238, 0.0808], ["H", "1a", 0.8943, 0.5809, 0.9939], ["H", "1a", 0.8926, 0.3481, 0.491], ["H", "1a", 1.0032, 0.2115, 0.0727], ["Cu", "1a", 0.068, 0.066, 0.7744], ["C", "1a", 0.0134, 0.5387, 0.7845], ["C", "1a", 0.0811, 0.608, 0.6575], ["C", "1a", 0.0874, 0.7671, 0.641], ["C", "1a", 0.147, 0.9156, 0.0954], ["C", "1a", 0.1579, 0.8408, 0.5023], ["C", "1a", 0.2918, 0.1427, 0.8301], ["C", "1a", 0.3211, 0.9828, 0.0732], ["C", "1a", 0.3118, 0.1581, 0.6785], ["C", "1a", 0.3734, 1.0006, 0.9147], ["C", "1a", 0.427, 0.0392, 0.6136], ["C", "1a", 0.4665, 0.8853, 0.1726], ["C", "1a", 0.484, 0.8835, 0.847], ["C", "1a", 0.5243, 0.4439, 0.8508], ["C", "1a", 0.5096, 0.7213, 0.1873], ["C", "1a", 0.5152, 0.9046, 0.6977], ["C", "1a", 0.5617, 0.9616, 0.2538], ["C", "1a", 0.5771, 0.4232, 0.7098], ["C", "1a", 0.6263, 0.352, 0.9635], ["C", "1a", 0.6465, 0.6368, 0.2786], ["C", "1a", 0.6971, 0.8771, 0.3466], ["C", "1a", 0.7313, 0.3111, 0.6836], ["C", "1a", 0.7403, 0.7142, 0.3592], ["C", "1a", 0.7811, 0.2454, 0.9306], ["C", "1a", 0.7923, 0.2791, 0.535], ["C", "1a", 0.878, 0.8937, 0.9795], ["C", "1a", 0.9021, 0.1467, 0.0473], ["C", "1a", 0.9482, 0.6302, 0.8925], ["C", "1a", 0.9564, 0.7873, 0.87], ["O", "1a", 0.1641, 0.2286, 0.3202], ["O", "1a", 0.1287, 0.5014, 0.3298], ["O", "1a", 0.2203, 0.3991, 0.1106], ["O", "1a", 0.4226, 0.3447, 0.306], ["Cl", "1a", 0.2335, 0.3685, 0.2669]], "relaxed_in": "r²SCAN+rVV10", "starting_structure": "a measured one from the Crystallography Open Database"}, "ground_state": {"method": "r²SCAN+rVV10", "program": "our DFT code", "energy_above_hull_meV_per_atom": 305, "magnetic_order": "none"}, "notes_on_the_results": {"notes": ["The remaining notes are on the crystal's structure and ground state.", "The crystal's relaxation moved far from the starting structure."]}, "run_times": {"this_property": ["Our DFT code, r²SCAN+rVV10 single point with Bader charges (66 atoms, 75 k-points): 61 s on 16 vCPUs (AMD EPYC)."]}}